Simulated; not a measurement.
{"property": "how strain changes a point defect's energies", "host": "fluorite-type CoSi2", "formula": "CoSi2", "defect": "Cr on a site of Co", "symbol": "Cr_Co", "method": "Plane-wave PAW DFT in our DFT code, in a supercell of 96 sites with 6×6×6 k-points, Methfessel–Paxton smearing of 0.2 eV and the defect's own symmetry, at 0 K and without vibrations, dispersion or spin–orbit coupling. It started on that site and was rattled and relaxed, and no other site was searched. PBEsol relaxed the atoms to 0.005 eV/Å without strain, and to 0.01 at each strain of the series. r²SCAN and RPBE each moved the atoms again, without strain. Each method has its own lattice and elastic constants, and its cutoff's middle is 390 eV in PBEsol, 570 eV in r²SCAN and 390 eV in RPBE. Each relaxed cell was searched for lower electronic states of that symmetry. A strained one starts from the unstrained structure and magnetic order, so another form may come lower under strain. Dipoles come from the stress less the perfect supercell's, averaged over the defect's own symmetry.", "known_error": "On about 4×4×4 k-points the main method (PBEsol, or RPBE in Fe, Co and Ni) missed 63 measured volumes of solutes and vacancies in elemental metals by just over 25% of their mean size on average, with every clear sign right, which narrowly fails a mark that was set beforehand. It was worst in iron and for both vacancies that were checked, whose contractions came out about twice the measured ones. No compound was checked. The series' departures from straight lines depend on the k-mesh, and are unsure.", "definitions": "Strain and stress are positive in tension. The conventional cell's a lies along x and its b in the plane of x and y, and tensors are listed as xx, yy, zz, yz, xz and xy. The elastic dipole is minus the formation energy's slope in the strain, with the atoms' chemical potentials fixed. The relaxation volume is that energy's slope in the pressure, where 1 Å³ is 6.24 meV/GPa. It's the crystal's change of volume at a fixed number of sites. An atom's listed neighbours are only its nearest, and may leave out bonds that are over about a tenth longer. Under biaxial strain the crystal is a film on the named plane with a free face, and under uniaxial stress a bar along the named direction with free sides, both by linear elasticity. Slopes are for the printed orientation under each equivalent plane or direction. The series takes at each sign the one that lowers the energy most, as if the defect could turn.", "notes": ["At a biaxial strain of -2% in PBEsol, the defect may have changed its form, as an atom moved 0.21 Å and its spin moved.", "At a biaxial strain of -1% in PBEsol, the defect may have changed its form, as an atom moved 0.19 Å, its spin moved and its energy is 24 meV lower than the stresses account for.", "At a uniaxial strain of +1% in PBEsol, the defect may have changed its form, as an atom moved 0.17 Å and its spin moved."], "host_crystal": {"space_group": "Fm-3m", "a_b_c_Å": {"PBEsol": [5.312, 5.312, 5.312], "r²SCAN": [5.315, 5.315, 5.315], "RPBE": [5.391, 5.391, 5.391]}, "volume_per_atom_Å3": {"PBEsol": 12.49, "r²SCAN": 12.51, "RPBE": 13.05}, "bulk_modulus_GPa": {"PBEsol": 194, "r²SCAN": 197, "RPBE": 171}, "elastic_constants_in_PBEsol_GPa": {"C11": 263, "C12": 160, "C44": 96}}, "structure_in_PBEsol": {"point_group_within_0.04_Å": "4mm", "in_words": "One Cr has 4 Si at 2.32 Å and 4 Si at 2.48 Å, and lies 0.43 Å from a site of Co, which in the perfect crystal has 8 neighbours at a mean 2.30 Å.", "nearest_atoms_Å": ["Cr 0.00 0.00 0.00", "Si 0.93 1.50 1.50", "Si 0.93 1.50 -1.50", "Si 0.93 -1.50 1.50", "Si 0.93 -1.50 -1.50", "Si -1.66 -1.30 -1.30", "Si -1.66 1.30 -1.30", "Si -1.66 -1.30 1.30", "Si -1.66 1.30 1.30"]}, "change_in_the_cell's_moment_μB": {"PBEsol": 0.0, "r²SCAN": 2.6, "RPBE": 1.3}, "guest's_moment_μB": {"PBEsol": 0.0, "r²SCAN": 2.1, "RPBE": 1.1}, "Bader_charges_and_volumes_in_PBEsol": "Cr +0.03 e and 11.8 Å³; the perfect host's Co -1.17 e and 13.5 Å³; the perfect host's Si +0.58 e and 12.0 Å³", "elastic_dipole_eV": {"PBEsol": [1.2, 8.5, 8.5, 0.0, 0.0, 0.0], "r²SCAN": [3.8, 11.6, 11.6, 0.0, 0.0, 0.0], "RPBE": [2.7, 8.4, 8.4, 0.0, 0.0, 0.0]}, "relaxation_volume_Å3": {"PBEsol": 5.0, "r²SCAN": 7.3, "RPBE": 6.1}, "slopes_of_the_formation_energy": {"meV_per_%_of_biaxial_strain": {"(0 0 1), (0 1 0)": {"PBEsol": 7, "r²SCAN": -14, "RPBE": -6}, "(1 0 0)": {"PBEsol": -154, "r²SCAN": -187, "RPBE": -134}}, "meV_per_%_of_strain_under_uniaxial_stress": {"[1 0 0]": {"PBEsol": 52, "r²SCAN": 50, "RPBE": 37}, "[0 1 0], [0 0 1]": {"PBEsol": -48, "r²SCAN": -59, "RPBE": -41}}}, "agreement_of_the_methods": "Each of the defect's volumes and slopes has 3 methods. Of the 5 that aren't close to zero, they differ on the sign of 1 (the biaxial slope for the defect on (0 0 1)), and their range is a median 30% of the largest size. A repeat with PBEsol in VASP gave no value of the relaxation volume of the defect. Its run didn't finish.", "series_in_PBEsol": {"hydrostatic_pressure": {"volume_change_%": [-1.5, 0.0, 1.5], "pressure_GPa": [3.02, 0.0, -2.81], "defect": {"change_in_formation_energy_meV": [91, 0, -90], "mean_distance_from_Cr_to_its_8_nearest_Si_Å": [2.388, 2.398, 2.408]}}, "biaxial_strain_on_(0 0 1)_unless_another_is_named": {"strain_%": [-2.0, -1.0, 0.0, 1.0, 2.0], "stress_GPa": [-4.57, -2.27, 0.0, 2.28, 4.63], "volume_change_per_unit_strain": 0.78, "defect": {"plane": ["(0 0 1)", "(0 0 1)", null, "(1 0 0)", "(1 0 0)"], "change_in_formation_energy_meV": [-230, -91, 0, -158, -313], "mean_distance_from_Cr_to_its_8_nearest_Si_Å": [2.379, 2.382, 2.398, 2.421, 2.44]}}, "uniaxial_stress_along_[1 0 0]_unless_another_is_named": {"strain_%": [-1.0, 0.0, 1.0], "stress_GPa": [-1.47, 0.0, 1.36], "volume_change_per_unit_strain": 0.24, "defect": {"direction": ["[1 0 0]", null, "[0 1 0]"], "change_in_formation_energy_meV": [-57, 0, -90], "mean_distance_from_Cr_to_its_8_nearest_Si_Å": [2.409, 2.398, 2.388]}}}, "run_times": ["PBEsol relaxation, in our DFT code (96 atoms): 140 s on 32 vCPUs (Intel Xeon).", "PBEsol relaxation and search for lower states of the perfect supercell, in our DFT code (96 atoms): 55 s on 16 vCPUs (AMD EPYC).", "PBEsol relaxation and search for lower states, in our DFT code, 2 runs (96 atoms): 495 to 619 s each on 32 vCPUs (Intel Xeon).", "PBEsol relaxations and searches for lower states under strain of the perfect supercell, in our DFT code, 5 runs (96 atoms): 101 to 1,137 s each on 16 vCPUs (AMD EPYC, Intel Xeon).", "PBEsol relaxations and searches for lower states under strain, in our DFT code, 3 runs (96 atoms): 691 to 1,120 s each on 32 vCPUs (AMD EPYC, Intel Xeon).", "r²SCAN relaxation and search for lower states of the perfect supercell, in our DFT code (96 atoms): 144 s on 16 vCPUs (AMD EPYC).", "r²SCAN relaxation and search for lower states, in our DFT code (96 atoms): 804 s on 32 vCPUs (Intel Xeon).", "RPBE relaxation and search for lower states of the perfect supercell, in our DFT code (96 atoms): 84 s on 16 vCPUs (AMD EPYC).", "RPBE relaxation and search for lower states, in our DFT code (96 atoms): 305 s on 32 vCPUs (Intel Xeon)."]}